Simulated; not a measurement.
{"formula": "Ca3TeS2", "space_group": "Immm", "property": "Bader charges", "method": {"name": "r²SCAN+rVV10, with Bader's analysis of the density", "program": "our DFT code", "known_error": "In our tests on over 100 crystals, our DFT code's and VASP's mean charges of an element differed by 0.01 e in the median, and by about 0.3 e at most, in perchlorates, where our DFT code's match a calculation with all the electrons."}, "notes": ["A Bader charge is not an oxidation state: in a salt it's usually smaller, and in an alloy it also counts how the atoms share the space.", "Our own script averages the atoms' charges, and gives any maximum of the density on a bond between two like atoms of a non-metal or metalloid to those atoms.", "The values leave out spin–orbit coupling.", "The remaining notes are on the crystal's structure and ground state.", "The gap in r²SCAN+rVV10 is typically 20 to 30% too narrow, by our tests."], "structure": {"cell": {"a": 4.148, "b": 5.966, "c": 12.539}, "sites": [["Ca", "2a", 0, 0, 0], ["Ca", "4i", 0, 0, 0.3163], ["Te", "2d", 0.5, 0, 0.5], ["S", "4j", 0.5, 0, 0.165]], "relaxed_in": "r²SCAN+rVV10", "starting_structure": "a calculated one from the Alexandria database"}, "values": {"mean_charges_e": {"Ca": 1.5, "Te": -1.43, "S": -1.54}, "mean_basin_volumes_Å3": {"Ca": 13.8, "Te": 44.2, "S": 34.8}}, "ground_state": {"method": "r²SCAN+rVV10", "program": "our DFT code", "energy_above_hull_meV_per_atom": 65, "magnetic_order": "none"}, "run_times": {"this_property": ["Our DFT code, r²SCAN+rVV10 single point with Bader charges (6 atoms, 243 k-points): 12 s on 4 vCPUs (AMD EPYC)."]}}